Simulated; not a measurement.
{"formula": "TiCuAu2", "space_group": "Pmmm", "property": "orbital make-up of the electronic states", "method": {"name": "r²SCAN, with Löwdin's projections of the states", "program": "our DFT code", "known_error": "In our tests on 61 crystals, our DFT code and VASP agreed within 0.05 eV on a centre and 1 point on a share nine times in ten, but another choice of orbitals often changes a share by 10 to 60% of itself, and typically moves a centre by 0.1 eV, or by 0.3 for an early metal's d and 0.7 for a metal's p."}, "notes": ["Our DFT code projects the states on free atoms' orbitals, made orthogonal by Löwdin's method, and our own script averages over energy, so counts and shares are approximate.", "A shell's centre is the mean energy of the middle 80% of its filled states, over all its element's atoms, and its marks are the means around their 10% and 90% points. Its count includes its share of the bonds, so a formally empty shell has one too.", "Energies are from the Fermi level, and states are counted down to −12 eV, or −17 for Ti 3d. A shell may have gaps between its marks, so its centre is a mean and needn't be a level. Weight in a distant band can pull a mark far out, and the centre too.", "Densities of states are of both spins, and are converged to about 5%, except beside narrow peaks and in dips. Those at the Fermi level are averaged over about 0.1 eV, so beside a steep edge they take in its tail.", "The rest of the states lies in shells that aren't named, such as most elements' outer s, or in no orbital, as between the atoms. Most metals' empty p shells aren't projected on, so their neighbours' counts and shares take in part of that weight.", "These states are calculated without spin–orbit coupling, which would split Au 5d.", "The remaining notes are on the crystal's structure and ground state.", "r²SCAN can give a metal moments that are too large, or that the real one lacks, and can choose the wrong order."], "values": {"filled_shells": {"Ti 3d": {"electrons_per_atom": 2.9, "centre_eV": -1.97, "lower_mark_eV": -5.8, "upper_mark_eV": -0.3}, "Cu 3d": {"electrons_per_atom": 9.8, "centre_eV": -2.55, "lower_mark_eV": -4.6, "upper_mark_eV": -1.9}, "Au 5d": {"electrons_per_atom": 9.6, "centre_eV": -5.13, "lower_mark_eV": -6.4, "upper_mark_eV": -3.0}}, "states_at_the_fermi_level_per_eV_per_atom": 0.42, "mean_states_per_eV_per_atom_in_ranges_from_the_fermi_level": {"−1.5 to 0 eV": 0.57, "−0.3 to 0 eV": 0.45, "0 to 0.3 eV": 0.49, "0 to 1.5 eV": 0.71}, "shares_at_the_fermi_level_percent": {"Ti 3d": 52, "Au 5d": 9, "Cu 3d": 4, "the rest": 34}, "states_at_the_fermi_level_per_eV_per_atom_of_its_element": {"Ti 3d": 0.88, "Cu 3d": 0.072, "Au 5d": 0.078}}, "structure": {"cell": {"a": 3.049, "b": 6.108, "c": 6.742}, "sites": [["Ti", "2m", 0, 0.2309, 0], ["Cu", "2n", 0, 0.2685, 0.5], ["Au", "2s", 0.5, 0, 0.279], ["Au", "2t", 0.5, 0.5, 0.2498]], "relaxed_in": "r²SCAN", "starting_structure": "a calculated one from the Alexandria database"}, "ground_state": {"method": "r²SCAN", "program": "our DFT code", "energy_above_hull_meV_per_atom": 81, "magnetic_order": "antiferromagnetic"}, "notes_on_the_results": {"notes": ["Within 1.5 eV of the Fermi level the density of states, per eV and atom and averaged over about 0.1 eV, is highest (0.91) at +1.35 eV. Within 1.5 eV of the Fermi level it is lowest (0.42) at the Fermi level.", "The remaining notes are on the crystal's structure and ground state.", "The crystal's relaxation began in space group P4/mmm with 4 atoms in the primitive cell, and didn't keep that symmetry.", "Against the structure on which the magnetic orders were first compared, the lowest one's relaxation shifts atoms by up to 0.12 Å."]}, "run_times": {"this_property": ["Our DFT code, r²SCAN single point with density of states (16 atoms, 192 k-points, 1,344-point k-mesh for the density of states, spin-polarised): 1.9 min on 16 vCPUs (Intel Xeon)."]}}